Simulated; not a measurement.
{"material": "amorphous Ti₅₇Ga₃₇Ta₆ oxide", "family": "optical oxide films and glasses", "design": {"base": "Ti", "second": "Ga", "second_percent": 37, "third": "Ta", "third_percent": 6, "fourth": null, "fourth_percent": 0}, "nominal_atomic_percent": {"Ga": 13.01, "O": 64.85, "Ta": 2.11, "Ti": 20.04}, "method": "One cell of this glass, which learned potentials quenched from the melt and DFT then relaxed. One cell's values scatter about the glass's. Springs kept the hot anions from pairing. So fast a quench leaves more disorder than a real glass has, and the composition may really crystallise or unmix. VASP then calculated the cells in r²SCAN+rVV10 at one k-point, without spin. A cell counts as relaxed if no force is over 0.15 eV/Å. A learned potential proposes how the ions follow a strain or a field, and directions in which it slides are pinned. That can leave one cell's modulus a fifth too high. The moduli are Voigt's averages, an upper bound. Neighbours are counted within 1.32 times the cation's usual distance to its three nearest anions, and their means are over the cations. The mean bond length averages each kind of bond's median. The formation energy is from the elements' crystals and molecules, whose runs had their own cutoff and k-meshes, with no correction. The electrons' responses are plain r²SCAN's. The spectrum is of independent electrons on a finer mesh, with the empty bands raised by HSE06's shift. Tauc's line is fitted where α is 30,000 to 200,000 per cm, and no gap is given where it ends well below the cells' lowest transitions. The index is at 633 nm, from ε∞ in a finite field, with that spectrum's dispersion.", "check_against_measurements": {"summary": "Against measurements on dense films and bulk glasses of oxides and oxynitrides, this method's mean error, and its root-mean-square error in a change, were: density 1% low and 5% (45 cases); Young's modulus 18% low and 21% (29 cases); index 1% high and 3% (34 cases); dielectric constant κ 3% low and 37% (76 cases); Tauc gap 13% low and 23% (31 cases, and 1 with no value). Over amorphous materials of all sorts, they were 1% high and 2% for 50 bond lengths, and 1% high and 13% for 53 coordination numbers. No formation energy or thermal conductivity was compared.", "properties": {"density": {"bar": "met", "least_change_taken_as_resolved": "12%"}, "Young's modulus": {"bar": "missed, with an error in a change of 21% (23% among films), against a bar of 11% and 64% for predicting no change", "least_change_taken_as_resolved": "26%"}, "refractive index": {"bar": "missed, with an error in a change of 4.1% among films, against a bar of 3.5% and 19% for predicting no change", "least_change_taken_as_resolved": "7%"}, "dielectric constant κ": {"bar": "missed, with an error in a change of 37% (45% among films), against a bar of 15% and 90% for predicting no change", "least_change_taken_as_resolved": "57%"}, "Tauc gap": {"bar": "missed, with an error in a change of 23%, against a bar of 9% and 39% for predicting no change", "least_change_taken_as_resolved": "26%"}, "mean bond length": {"bar": "missed, with an error in a change of 2.7% among films, against a bar of 2% and 22% for predicting no change", "least_change_taken_as_resolved": "4%"}, "mean coordination number": {"bar": "missed, with an error in a change of 13% (15% among films), against a bar of 10% and 69% for predicting no change", "least_change_taken_as_resolved": "17%"}}}, "atoms_in_the_cell": {"Ga": 12, "O": 63, "Ta": 2, "Ti": 20}, "density_g_per_cm3": 4.636, "youngs_modulus_gpa": 111.66, "mean_coordination": 5.353, "mean_bond_length_angstrom": 1.928, "formation_energy_ev_per_atom": -2.873, "static_dielectric_constant": 21.284, "refractive_index": 2.206, "tauc_gap_ev": 4.279, "bulk_modulus_gpa": 101.728, "shear_modulus_gpa": 42.39, "electronic_dielectric_constant": 4.634, "hse06_gap_between_levels_at_gamma_ev": 4.454, "failures": [], "structure_from_the_learned_potential": {"cubic_cell_side_angstrom": 10.476, "positions_angstrom": {"Ga": [[8.46, 3.162, 8.226], [6.733, 9.976, 1.334], [2.126, 7.32, 0.77], [4.626, 4.876, 0.083], [8.939, 8.656, 10.366], [10.358, 1.058, 9.832], [8.906, 8.862, 3.252], [2.799, 0.927, 6.429], [1.476, 3.008, 4.664], [3.934, 3.894, 7.597], [6.016, 7.856, 9.64], [2.793, 2.064, 9.555]], "O": [[9.37, 1.934, 4.899], [6.885, 7.768, 3.011], [5.968, 6.169, 10.437], [5.122, 8.658, 4.742], [0.871, 6.031, 0.402], [3.222, 3.747, 4.432], [3.418, 7.069, 2.073], [9.189, 4.185, 0.544], [3.563, 9.528, 2.395], [1.622, 0.621, 9.332], [5.326, 0.573, 8.745], [10.259, 5.118, 8.366], [4.706, 8.155, 8.346], [5.021, 2.286, 2.859], [6.372, 3.98, 4.043], [7.963, 3.846, 6.586], [3.847, 4.431, 1.701], [7.337, 9.331, 9.511], [10.305, 10.279, 3.54], [10.04, 2.597, 8.891], [2.949, 2.274, 7.674], [6.652, 1.642, 5.08], [7.308, 1.868, 8.832], [10.035, 1.258, 1.097], [6.923, 7.151, 7.924], [8.565, 6.906, 0.007], [5.569, 8.627, 0.885], [1.682, 3.265, 10.371], [6.251, 3.646, 0.44], [3.328, 6.093, 9.956], [5.256, 3.545, 6.406], [1.452, 7.394, 7.844], [0.303, 9.428, 6.506], [10.125, 9.636, 9.42], [2.042, 8.807, 4.349], [3.537, 7.347, 6.295], [8.482, 9.421, 1.531], [8.124, 9.776, 4.702], [4.908, 5.605, 7.852], [8.726, 4.827, 4.289], [1.001, 8.621, 1.601], [0.495, 3.071, 3.107], [1.507, 5.675, 3.273], [2.646, 9.727, 7.192], [3.961, 1.329, 0.379], [4.182, 1.064, 5.198], [5.058, 6.231, 3.552], [0.521, 6.874, 5.605], [5.853, 10.22, 2.985], [6.566, 1.262, 0.912], [7.567, 4.68, 8.891], [4.371, 3.4, 9.378], [2.222, 1.076, 2.577], [6.577, 6.387, 5.635], [1.259, 1.386, 5.539], [0.582, 4.408, 5.595], [8.619, 0.47, 7.099], [6.233, 9.615, 6.656], [7.231, 5.097, 2.076], [8.131, 2.436, 2.806], [2.495, 5.081, 7.56], [9.169, 7.071, 3.587], [2.489, 8.467, 9.777]], "Ta": [[7.166, 6.043, 3.759], [0.297, 4.467, 10.116]], "Ti": [[6.31, 10.306, 4.805], [3.94, 0.88, 2.163], [3.308, 6.912, 8.35], [4.895, 2.741, 4.833], [9.894, 1.705, 2.802], [0.875, 5.591, 7.026], [9.726, 0.214, 5.712], [1.448, 9.348, 8.647], [7.992, 3.104, 4.899], [5.707, 1.937, 9.917], [0.003, 5.759, 4.197], [4.931, 8.116, 2.76], [7.69, 5.362, 0.222], [6.579, 3.137, 2.199], [1.642, 9.726, 2.813], [5.367, 7.855, 6.422], [3.421, 5.368, 3.088], [6.997, 0.081, 8.102], [6.678, 5.466, 7.394], [1.832, 8.311, 6.002]]}}, "structure_relaxed_by_dft": {"cubic_cell_side_angstrom": 10.426, "positions_angstrom": {"Ga": [[8.449, 3.16, 8.198], [6.691, 9.945, 1.318], [2.101, 7.279, 0.773], [4.579, 4.852, 0.098], [8.905, 8.618, 10.324], [10.31, 1.053, 9.765], [8.78, 8.805, 3.245], [2.831, 0.886, 6.38], [1.499, 2.983, 4.635], [3.899, 3.897, 7.529], [5.982, 7.812, 9.597], [2.808, 2.054, 9.489]], "O": [[9.378, 1.924, 4.886], [6.894, 7.767, 3.002], [5.923, 6.142, 10.416], [5.075, 8.605, 4.712], [0.825, 6.006, 0.408], [3.253, 3.726, 4.462], [3.41, 7.043, 2.074], [9.129, 4.126, 0.512], [3.517, 9.493, 2.381], [1.637, 0.612, 9.281], [5.293, 0.677, 8.606], [10.139, 5.113, 8.335], [4.66, 8.14, 8.313], [5.002, 2.262, 2.879], [6.352, 3.946, 4.03], [7.947, 3.835, 6.559], [3.851, 4.382, 1.732], [7.281, 9.301, 9.468], [10.224, 10.222, 3.532], [10.054, 2.602, 8.819], [2.928, 2.273, 7.59], [6.653, 1.654, 5.083], [7.36, 1.828, 8.872], [10.023, 1.261, 1.09], [6.855, 7.101, 7.864], [8.507, 6.872, 0.008], [5.516, 8.595, 0.884], [1.715, 3.253, 10.344], [6.212, 3.636, 0.436], [3.28, 6.058, 9.934], [5.306, 3.594, 6.399], [1.406, 7.362, 7.805], [0.291, 9.373, 6.461], [10.062, 9.597, 9.335], [2.009, 8.734, 4.295], [3.492, 7.293, 6.274], [8.446, 9.411, 1.516], [8.042, 9.75, 4.701], [4.843, 5.62, 7.8], [8.697, 4.781, 4.269], [0.961, 8.6, 1.558], [0.482, 3.13, 3.09], [1.543, 5.661, 3.267], [2.644, 9.652, 7.154], [3.975, 1.307, 0.372], [4.268, 0.998, 5.188], [5.081, 6.209, 3.513], [0.496, 6.819, 5.56], [5.8, 10.175, 2.972], [6.552, 1.297, 0.941], [7.47, 4.642, 8.841], [4.363, 3.387, 9.312], [2.181, 1.096, 2.572], [6.556, 6.355, 5.597], [1.313, 1.331, 5.445], [0.59, 4.365, 5.576], [8.561, 0.474, 7.06], [6.196, 9.54, 6.633], [7.215, 5.05, 2.073], [8.123, 2.416, 2.811], [2.433, 5.052, 7.573], [9.126, 7.011, 3.572], [2.482, 8.418, 9.718]], "Ta": [[7.163, 6.019, 3.74], [0.305, 4.425, 10.056]], "Ti": [[6.18, 10.267, 4.816], [3.905, 0.882, 2.158], [3.253, 6.895, 8.332], [4.925, 2.744, 4.827], [9.883, 1.706, 2.791], [0.824, 5.564, 6.999], [9.644, 0.19, 5.653], [1.431, 9.304, 8.592], [7.983, 3.073, 4.884], [5.712, 1.963, 9.871], [0.012, 5.684, 4.152], [4.909, 8.1, 2.759], [7.644, 5.326, 0.222], [6.562, 3.098, 2.188], [1.603, 9.686, 2.789], [5.331, 7.784, 6.437], [3.432, 5.358, 3.092], [6.961, 0.098, 8.059], [6.613, 5.388, 7.328], [1.785, 8.251, 5.95]]}}, "run_times": ["melt and quench on the learned potential PET-MAD-S 1.6 (with VASP's single points, to correct its pressure), 6 runs (97 to 103 atoms): 3,439 to 9,560 s each on 4 vCPUs (AMD EPYC, Intel Xeon).", "r²SCAN+rVV10 relaxation in VASP, 6 runs (97 to 103 atoms): 1,002 to 18,035 s each on 16 vCPUs (AMD EPYC, Intel Xeon).", "r²SCAN response to a field in VASP, 4 runs (97 to 102 atoms): 1,404 to 2,328 s each on 16 vCPUs (AMD EPYC, Intel Xeon).", "r²SCAN+rVV10 force constants in VASP, 4 runs (97 to 102 atoms): 1,462 to 3,755 s each on 16 vCPUs (AMD EPYC, Intel Xeon).", "r²SCAN+rVV10 elastic constants in VASP, 6 runs (97 to 103 atoms): 2,447 to 6,187 s each on 16 vCPUs (AMD EPYC, Intel Xeon).", "HSE06 levels in VASP, 4 runs (97 to 102 atoms): 280 to 345 s each on 16 vCPUs (AMD EPYC).", "r²SCAN optical spectrum in VASP, 4 runs (97 to 102 atoms): 770 to 985 s each on 16 vCPUs (AMD EPYC)."]}